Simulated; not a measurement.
{"material": "Al0.67Sc0.33N with Ga on 8.33% of the cation sites, as a (0001) film at +3% biaxial strain", "wanted": "its permittivity, stiffness and piezoelectric constants", "series": ["Al0.67Sc0.33N with 4 X on cation sites, in a cell of 48 formula units, as a film at +3% strain: the element X changes", "Al0.67Sc0.33N with 4 Ga on cation sites, in a cell of 48 formula units, as a film: the strain changes", "Al0.67Sc0.33N with n Ga on cation sites, in a cell of 48 formula units, as a film at +3% strain: the number n changes"], "method": "Plane-wave PAW DFT in our DFT code, at 0 K, in a neutral periodic cell of 48 formula units, Al28Sc16Ga4N48, with a smooth cutoff centred at 570 eV (510 in HSE06). Structures were searched with the learned potential PET-MAD, and relaxed on the forces of r²SCAN+rVV10. The cations are in one fixed quasi-random arrangement. The film is a bulk cell with no surfaces, whose plane is held at this strain from the same composition's stress-free wurtzite phase (positive is tensile). Its height is free. Values in r²SCAN, PBEsol and LDA are each relaxed again in that functional, on its own lattice. Gaps are between the last filled and the first empty level on four k-points that include Γ, after a search for lower electronic states, and HSE06's are on the r²SCAN+rVV10 structures. Optical permittivities and Born charges are by perturbation theory, on k-points that our DFT code refines. The ions' harmonic response, the stiffness and the Berry phases are by finite differences on the k-point (¼, ¼, ¼).", "definitions": "Permittivities are relative and at fixed strain, stiffnesses are at fixed field, and piezoelectric constants are the proper ones. All are those of one domain, with no part from moving walls, hopping defects or a change of phase. Axis 3 is c, from a cation to the anion that it bonds along c, and the tensors are averaged about it. d33f = e33/C33 and e31f = e31 − e33·C13/C33 are a clamped film's, kt² = e33²/(e33² + ε₀·ε33·C33), and the sound speed is the longitudinal one at open circuit. Stiffnesses are the slopes of the stress in the strained state, and C13 is that of σ3. The effective polar frequency is that at which one vibration with all the Born charges' strength would give the ions' part of the permittivity. The shifts are means along axis 3, for a field or a strain along it, and linearity is tested only there. Coordinations are Hoppe's effective ones.", "known_errors": ["Mean errors of r²SCAN+rVV10 against measurements at room temperature, with marks that were set beforehand: undoped wurtzites' stiffness, 5% on 15 values (mark 10%); undoped wurtzites' piezoelectric constants, 17% on 6 values (mark 20%); undoped wurtzites' static permittivity, 8% on 5 values (mark 15%); AlScN's stiffness, 5% on 14 values (mark 10%) and 8% on 6 changes with doping (mark 50%); AlScN's piezoelectric constants e, 10% on 11 values (mark 20%) and 22% on 2 changes with doping (mark 50%); AlScN's piezoelectric constants d, 13% on 7 values (mark 30%); d33 in wurtzite alloys other than AlScN, 57% on 4 values (mark 30%), which misses; their gain in d33, 37% on 6 changes with doping (mark 50%); AlN alloys' coupling, 36% on 7 values (mark 30%) and 65% on 2 changes with doping (mark 50%), which misses; AlN alloys' sound speed, 6% on 5 values (mark 7%) and 20% on 3 changes with doping (mark 50%); AlN alloys' static permittivity, 19% on 8 values (mark 20%); wurtzites' optical permittivity, 12% on 11 values (mark 10%) and 37% on 5 changes with doping (mark 50%), which misses.", "For AlN and its alloys alone, the sizes were off by these amounts: static permittivity −35 to +15% (9 values); constants e −13 to +24% (14 values); constants d −22 to +28% (9 values); coupling −4 to +94% (7 values); stiffness −16 to +14% (19 values); optical permittivity −6 to −3% (3 values).", "Most alloys' measured values are films' or resonators', and laboratories differ by up to about half, so that error may not all be the method's. Strained films, GaN's piezoelectric constants and hosts other than AlN, GaN and ZnO weren't checked against measurements.", "Against denser k-meshes, in three alloys, the semilocal permittivities, stiffnesses and e33 moved by 0.2% at most, and the shears' e by under 2%.", "In 8 polar cells VASP, along our DFT code's patterns of shifts, differed on average by 12.6% in the ions' part of ε33, 1.2% in e33 and 0.3% in C33.", "In 12 nitride alloys, the standard deviation between two or three quasi-random arrangements was 0 to 8% in e33, 1 to 12% in d33f and 0 to 5% in ε33."], "phases": {"wurtzite": {"static_permittivity_33": {"r²SCAN+rVV10": 16.5, "r²SCAN": 16.32, "PBEsol": 18.42, "LDA": 18.41}, "static_permittivity_11": {"r²SCAN+rVV10": 10.1, "r²SCAN": 10.17, "PBEsol": 10.67, "LDA": 10.45}, "optical_permittivity_33": {"r²SCAN+rVV10": 5.46, "r²SCAN": 5.43, "PBEsol": 6.04, "LDA": 5.98}, "optical_permittivity_11": {"r²SCAN+rVV10": 5.15, "r²SCAN": 5.13, "PBEsol": 5.61, "LDA": 5.56}, "e33_C_per_m2": {"r²SCAN+rVV10": 3.62, "r²SCAN": 3.48, "PBEsol": 3.97, "LDA": 4.19}, "e31_C_per_m2": {"r²SCAN+rVV10": -0.68, "r²SCAN": -0.63, "PBEsol": -0.76, "LDA": -0.84}, "e15_C_per_m2": {"r²SCAN+rVV10": -0.07, "r²SCAN": -0.06, "PBEsol": -0.09, "LDA": -0.1}, "d33f_pm_per_V": {"r²SCAN+rVV10": 24.66, "r²SCAN": 23.25, "PBEsol": 32.67, "LDA": 34.05}, "e31f_C_per_m2": {"r²SCAN+rVV10": -3.85, "r²SCAN": -3.53, "PBEsol": -4.97, "LDA": -5.54}, "thickness_coupling_kt2_percent": {"r²SCAN+rVV10": 37.9, "r²SCAN": 35.9, "PBEsol": 44.3, "LDA": 46.6}, "C33_GPa": {"r²SCAN+rVV10": 147, "r²SCAN": 150, "PBEsol": 122, "LDA": 123}, "C11_GPa": {"r²SCAN+rVV10": 284, "r²SCAN": 282, "PBEsol": 273, "LDA": 289}, "C12_GPa": {"r²SCAN+rVV10": 134, "r²SCAN": 128, "PBEsol": 136, "LDA": 148}, "C13_GPa": {"r²SCAN+rVV10": 128, "r²SCAN": 125, "PBEsol": 129, "LDA": 138}, "C44_GPa": {"r²SCAN+rVV10": 121, "r²SCAN": 120, "PBEsol": 116, "LDA": 123}, "sound_speed_along_c_km_per_s": {"r²SCAN+rVV10": 8.14, "r²SCAN": 8.13, "PBEsol": 7.8, "LDA": 7.9}, "gap_eV": {"r²SCAN+rVV10": 2.91, "r²SCAN": 2.99, "PBEsol": 2.38, "LDA": 2.27, "HSE06": 3.77}, "lattice_constants_A": {"r²SCAN+rVV10": [3.364, 4.804], "r²SCAN": [3.367, 4.832], "PBEsol": [3.369, 4.762], "LDA": [3.345, 4.696]}, "what_explains_them_in_r²SCAN+rVV10": {"c_over_a": 1.428, "mean_u": 0.4148, "least_and_most_buckling_of_a_column_A": [0.19, 0.51], "volume_per_cation_site_A3": 23.54, "density_g_per_cm3": 3.565, "by_element": {"Al": {"coordination": 4.0, "bond_A": 1.926, "bader_charge_e": 2.49, "born_charge_11_33_e": [2.66, 2.85], "shift_against_N_pm_per_MV_per_cm": 0.36, "shift_against_N_pm_per_percent_of_strain": 1.65}, "Sc": {"coordination": 4.2, "bond_A": 2.11, "bader_charge_e": 1.9, "born_charge_11_33_e": [2.99, 3.4], "shift_against_N_pm_per_MV_per_cm": 0.61, "shift_against_N_pm_per_percent_of_strain": 2.36}, "Ga": {"coordination": 3.9, "bond_A": 1.979, "bader_charge_e": 1.63, "born_charge_11_33_e": [2.68, 2.96], "shift_against_N_pm_per_MV_per_cm": 0.45, "shift_against_N_pm_per_percent_of_strain": 1.41}, "N": {"coordination": 3.8, "bond_A": 1.974, "bader_charge_e": -2.22, "born_charge_11_33_e": [-2.77, -3.04]}}, "mean_stress_in_the_plane_GPa": 7.4, "effective_polar_frequency_11_33_per_cm": [574, 422], "ions'_part_of_the_permittivity_33": {"linear": 11.04, "between fields of ±1 MV/cm": 11.02}, "with_the_ions_clamped": {"e33_C_per_m2": -0.31, "C33_GPa": 329}, "ions'_part_of_e33_C_per_m2": {"linear": 3.92, "between strains of ±0.5%": 3.93}}, "second_code": {"method": "VASP 6.6.1, in r²SCAN+rVV10 at 600 eV on a shifted 2×2×2 k-mesh, from its own forces, stresses and Berry phases at our DFT code's structure, with the ions free only along our DFT code's patterns of shifts", "no_result": "VASP's electrons didn't converge."}}}, "changes": {"from": "Al0.67Sc0.33N with Ga on 8.33% of the cation sites, as a (0001) film at 0% biaxial strain", "the wurtzite phase's static permittivity along c": {"r²SCAN+rVV10": 3.43, "r²SCAN": 3.28, "PBEsol": 4.41, "LDA": 4.56, "methods_agree_on_the_sign": "yes"}, "the wurtzite phase's e33, in C/m²": {"r²SCAN+rVV10": 1.16, "r²SCAN": 1.13, "PBEsol": 1.38, "LDA": 1.43, "methods_agree_on_the_sign": "yes"}, "the wurtzite phase's d33 with its plane clamped, in pm/V": {"r²SCAN+rVV10": 13.03, "r²SCAN": 12.32, "PBEsol": 19.01, "LDA": 19.62, "methods_agree_on_the_sign": "yes"}, "the wurtzite phase's thickness coupling kt², in %": {"r²SCAN+rVV10": 18.1, "r²SCAN": 17.7, "PBEsol": 22.1, "LDA": 22.0, "methods_agree_on_the_sign": "yes"}, "the wurtzite phase's C33, in GPa": {"r²SCAN+rVV10": -64, "r²SCAN": -65, "PBEsol": -67, "LDA": -69, "methods_agree_on_the_sign": "yes"}}, "r²SCAN+rVV10_structure_of_the_wurtzite_phase": {"cell_A": [[10.092, 0.0, 0.0], [0.0, 11.653, 0.0], [0.0, 0.0, 9.609]], "fractional_positions": {"Al": "0.9987 0.0101 0.0042; 0.1657 0.2418 0.0058; 0.9972 0.1597 0.2557; 0.9937 0.0074 0.5062; 0.1514 0.2537 0.5017; 0.9943 0.1692 0.7550; 0.1567 0.9260 0.2568; 0.9902 0.4940 0.5107; 0.9957 0.6709 0.7438; 0.1588 0.9223 0.7522; 0.3329 0.1680 0.2642; 0.5059 0.4059 0.2662; 0.5112 0.2462 0.5041; 0.3413 0.4959 0.0127; 0.5016 0.7479 0.0010; 0.5107 0.9197 0.2598; 0.5146 0.7507 0.5065; 0.5052 0.9113 0.7484; 0.8335 0.2426 0.0060; 0.6695 0.1598 0.2594; 0.6735 0.9983 0.5081; 0.8328 0.2486 0.5033; 0.6747 0.1642 0.7507; 0.8365 0.9221 0.2601; 0.6782 0.5020 0.5032; 0.8279 0.7517 0.5101; 0.6724 0.6684 0.7559; 0.8398 0.9234 0.7485", "Sc": "0.1596 0.4106 0.2338; 0.9977 0.4991 0.9792; 0.1621 0.7558 0.9950; 0.1572 0.7554 0.4894; 0.3333 0.9991 0.9976; 0.5008 0.2517 0.9951; 0.3360 0.9966 0.4862; 0.3284 0.1659 0.7310; 0.5059 0.4184 0.7326; 0.3394 0.6727 0.2413; 0.3289 0.4943 0.4820; 0.3346 0.6683 0.7398; 0.6704 0.9994 0.9911; 0.8307 0.4111 0.2400; 0.8358 0.7585 0.9875; 0.6704 0.6690 0.2417", "Ga": "0.1646 0.4118 0.7578; 0.9922 0.6721 0.2593; 0.8290 0.4112 0.7558; 0.6581 0.4971 0.0046", "N": "0.9964 0.0025 0.2030; 0.1646 0.2294 0.2045; 0.9935 0.1669 0.4523; 0.1431 0.4115 0.4508; 0.9994 0.0079 0.7017; 0.1457 0.2532 0.6985; 0.9992 0.1718 0.9530; 0.1815 0.4070 0.9725; 0.9941 0.5146 0.1951; 0.1578 0.7628 0.2232; 0.9806 0.6574 0.4683; 0.1482 0.9302 0.4523; 0.9974 0.5010 0.7153; 0.1540 0.7597 0.7133; 0.9994 0.6688 0.9390; 0.1526 0.9300 0.9511; 0.3372 0.0014 0.2297; 0.5018 0.2436 0.2196; 0.3312 0.1823 0.4678; 0.5191 0.4093 0.4678; 0.3339 0.9843 0.7089; 0.5161 0.2405 0.7040; 0.3234 0.1703 0.9488; 0.4951 0.4245 0.9505; 0.3471 0.4887 0.2215; 0.5050 0.7672 0.1980; 0.3468 0.6767 0.4671; 0.5212 0.9105 0.4572; 0.3204 0.4942 0.6982; 0.5185 0.7518 0.7033; 0.3414 0.6586 0.9743; 0.5009 0.9023 0.9445; 0.6704 0.0002 0.2118; 0.8332 0.2317 0.2031; 0.6711 0.1614 0.4577; 0.8327 0.4119 0.4601; 0.6707 0.9996 0.7089; 0.8333 0.2459 0.7007; 0.6780 0.1710 0.9466; 0.8197 0.4041 0.9642; 0.6520 0.4914 0.2089; 0.8415 0.7660 0.2058; 0.6717 0.6663 0.4593; 0.8358 0.9178 0.4609; 0.6826 0.5117 0.7004; 0.8322 0.7564 0.7118; 0.6588 0.6624 0.9579; 0.8495 0.9305 0.9432"}}, "run_times": ["one phase's search with PET-MAD, and its r²SCAN+rVV10 relaxations in our DFT code, 2 runs (96 atoms): 180 to 212 s each on 8 vCPUs (AMD EPYC).", "one phase's r²SCAN+rVV10 relaxations in our DFT code as a clamped film, with starts and steps from PET-MAD (96 atoms): 142 s on 8 vCPUs (AMD EPYC).", "r²SCAN+rVV10 relaxations and responses to fields and strains, for 1 phase, in our DFT code (96 atoms): 621 s on 16 vCPUs (AMD EPYC).", "the phases relaxed again in r²SCAN, in our DFT code, with steps from PET-MAD (96 atoms): 101 s on 8 vCPUs (AMD EPYC).", "r²SCAN relaxations and responses to fields and strains, for 1 phase, in our DFT code (96 atoms): 711 s on 16 vCPUs (Intel Xeon).", "the phases relaxed again in PBEsol, in our DFT code, with steps from PET-MAD (96 atoms): 77 s on 8 vCPUs (AMD EPYC).", "PBEsol relaxations and responses to fields and strains, for 1 phase, in our DFT code (96 atoms): 617 s on 16 vCPUs (AMD EPYC).", "the phases relaxed again in LDA, in our DFT code, with steps from PET-MAD (96 atoms): 105 s on 8 vCPUs (AMD EPYC).", "LDA relaxations and responses to fields and strains, for 1 phase, in our DFT code (96 atoms): 486 s on 16 vCPUs (AMD EPYC).", "HSE06 single points in our DFT code, with a search for lower electronic states (96 atoms): 10 s on one H200."]}